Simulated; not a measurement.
{"formula": "HgZnS2", "space_group": "Pmn2_1", "property": "Pockels effect", "method": {"name": "r²SCAN perturbation theory for χ⁽²⁾, the Raman tensors, the Born charges and the vibrations at Γ, in a clamped cell at 0 K and at low optical frequency", "program": "The DFT code, with our own scripts for combining those by Veithen, Gonze and Ghosez's formula", "known_error": "In our tests on three crystals whose gaps in r²SCAN are under 1.5 eV, CdSe's r was 0.9 times the measured one, GaAs's 1.4 times, and CuCl's had the wrong sign."}, "notes": ["r is in Voigt's notation, with x, y and z along a, b and c. Symmetry gives the entries that aren't listed, and all change sign in the inverted crystal.", "Each largest value is over all polarisations of the light and directions of the field. The field's sense, which isn't given, is the one that makes r positive, and its parts' signs follow that.", "A field E changes the refractive index n by −n³rE/2.", "The tests that give the known error had no compound of Hg.", "The values leave out spin–orbit coupling."], "caution": "The crystal's structure or ground state is in some doubt; see the notes after the results.", "values": {"largest_r_pm_per_V": 9.91, "largest_n3r_pm_per_V": 182, "largest_n3r_over_the_permittivity_along_the_field_pm_per_V": 12.4, "of_the_largest_r": {"light_polarised": "at θ = 50° from z and φ = 0° from x", "field": "at θ = 66° from z and φ = 0° from x", "electrons_part_pm_per_V": 3.29, "ions_part_pm_per_V": 6.62, "clamped_permittivity_along_the_field": 14.7, "vibrations_that_give_most": [{"frequency_cm-1": 43, "part_pm_per_V": 3.36, "kinetic_energy": "48% on Zn, 32% on Hg and 20% on S"}, {"frequency_cm-1": 192, "part_pm_per_V": 1.96, "kinetic_energy": "86% on S"}]}, "r_pm_per_V": {"r51": -9.22, "r13": -7.26, "r23": 6.56, "r42": 5.4, "r33": 0.66}, "electrons_parts_pm_per_V": {"r51": -2.98, "r13": -3.0, "r23": 3.37, "r42": 3.56, "r33": 0.68}, "ions_parts_pm_per_V": {"r51": -6.23, "r13": -4.26, "r23": 3.19, "r42": 1.84, "r33": -0.03}, "refractive_indices_for_light_polarised": {"along a": 2.635, "along b": 2.713, "along c": 2.642}}, "structure": {"cell": {"a": 3.959, "b": 8.032, "c": 5.66}, "sites": [["Hg", "2a", 0, 0.1402, 0], ["Zn", "2a", 0, 0.6165, 0.0062], ["S", "2a", 0, 0.3956, 0.7342], ["S", "2a", 0, 0.8606, 0.7869]], "relaxed_in": "r²SCAN", "starting_structure": "a calculated one from the Alexandria database"}, "ground_state": {"method": "r²SCAN", "program": "dft", "energy_above_hull_meV_per_atom": 31, "magnetic_order": "none"}, "notes_on_the_results": {"notes": ["The electrons' response keeps r²SCAN's own gap, which is about 0.9 eV on its k-mesh, though a mesh can miss the band edges. The cell is clamped, as above its acoustic resonances, so the part that a piezoelectric strain adds is left out.", "The product n³r is largest for about the same light and field as r.", "The ratio of n³r to the clamped permittivity along the field is largest for about the same light and field as r.", "The remaining notes are on the crystal's structure and ground state.", "Without spin–orbit coupling, a narrow gap in r²SCAN of a compound of Sb, Te, Hg or Tl can be too wide as well as too narrow."]}, "run_times": {"this_property": ["r²SCAN DFPT Raman tensors and χ⁽²⁾ with their ground state (8 atoms, 72 k-points, 440-point k-mesh for the density and further k-points of its own for the field's response): 3.6 min on 16 vCPUs (AMD EPYC).", "r²SCAN DFPT Γ-point phonons, permittivity and Born charges with their ground state (8 atoms, 120 k-points, 350-point k-mesh for the density and further k-points of its own for the field's response): 67 s on 16 vCPUs (AMD EPYC).", "Together these used 75 vCPU-minutes."]}}